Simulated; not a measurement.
{"formula": "SrP6N12H4", "space_group": "Fmm2", "property": "electric field gradients and quadrupole couplings", "method": {"name": "r²SCAN", "program": "dft", "known_error": "In our tests on 74 crystals, 83 quadrupole couplings of various elements lay typically 10% from the measured ones, and within 25% four times in five, though small ones can be far off."}, "notes": ["The gradients are for atoms at rest. Vzz is the tensor's principal value of largest size. A coupling is the size of eQVzz/h, for the isotope's tabulated quadrupole moment Q (Stone, IAEA, INDC(NDS)-0833, 2021). A site's number counts its element's sites in the structure's order.", "Our tests had no ²H, and no ¹⁴N in a molecule. Where water or a CH₃, NH₃ or NH₄ group turns, a measured coupling is an average, and can be far smaller.", "The remaining notes are on the crystal's structure and ground state.", "The gap in r²SCAN is typically 20 to 30% too narrow, by our tests."], "structure": {"cell": {"a": 8.703, "b": 22.943, "c": 4.944}, "sites": [["Sr", "4a", 0, 0, 0.0012], ["P", "8c", 0, 0.2144, 0.4414], ["P", "16e", 0.1633, 0.0978, 0.4899], ["N", "8c", 0, 0.0721, 0.5793], ["N", "8c", 0, 0.2284, 0.1224], ["N", "16e", 0.1481, 0.1714, 0.5166], ["N", "16e", 0.1993, 0.078, 0.1839], ["H", "16e", 0.2474, 0.1914, 0.0045]], "relaxed_in": "r²SCAN", "starting_structure": "a calculated one from the Open Quantum Materials Database"}, "values": {"sites": {"Sr": {"Vzz_1e21_V_per_m2": -6.97, "asymmetry": 0.06, "isotope": "87Sr", "quadrupole_coupling_size_MHz": 51.4, "highest_NQR_line_MHz": 8.57}, "P1": {"Vzz_1e21_V_per_m2": -2.47, "asymmetry": 0.72}, "P2": {"Vzz_1e21_V_per_m2": 4.9, "asymmetry": 0.17}, "N1": {"Vzz_1e21_V_per_m2": 5.59, "asymmetry": 0.75, "Vzz_axis": "along a", "isotope": "14N", "quadrupole_coupling_size_MHz": 2.76, "highest_NQR_line_MHz": 2.59}, "N2": {"Vzz_1e21_V_per_m2": 6.12, "asymmetry": 0.1, "Vzz_axis": "at 24° to its shortest bond (to P)", "isotope": "14N", "quadrupole_coupling_size_MHz": 3.02, "highest_NQR_line_MHz": 2.34}, "N3": {"Vzz_1e21_V_per_m2": -8.88, "asymmetry": 0.06, "Vzz_axis": "at 82° to the line to its nearest atom, an H", "isotope": "14N", "quadrupole_coupling_size_MHz": 4.39, "highest_NQR_line_MHz": 3.36}, "N4": {"Vzz_1e21_V_per_m2": 5.58, "asymmetry": 0.43, "Vzz_axis": "at 25° to its shortest bond (to P)", "isotope": "14N", "quadrupole_coupling_size_MHz": 2.76, "highest_NQR_line_MHz": 2.37}, "H": {"Vzz_1e21_V_per_m2": 3.38, "asymmetry": 0.17, "isotope": "2H", "quadrupole_coupling_size_MHz": 0.233, "highest_NQR_line_MHz": 0.185}}}, "ground_state": {"method": "r²SCAN", "program": "dft", "energy_above_hull_meV_per_atom": 0, "magnetic_order": "none"}, "notes_on_the_results": {"notes": ["By Löwdin's projections, N1's p orbital along the axis of Vzz holds 1.30 electrons, and the two across it 1.62 each on average; N2's p orbital along the axis of Vzz holds 1.29 electrons, and the two across it 1.64 each on average; N3's p orbital along the axis of Vzz holds 1.78 electrons, and the two across it 1.36 each on average. These counts move charge from anions to cations, so they compare only between sites with like neighbours, and to about 0.03 electron. In our tests such counts followed large changes of a gradient, but not always those of about 10%."]}, "run_times": {"this_property": ["r²SCAN single point with electric field gradients (23 atoms, 243 k-points): 13 s on 16 vCPUs (AMD EPYC).", "r²SCAN single point (23 atoms, 243 k-points): 24 s on 16 vCPUs (Intel Xeon).", "Together these used 9.9 vCPU-minutes."]}}